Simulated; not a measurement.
{"formula": "CsXeF7", "space_group": "P2_13", "property": "refractive index and optical absorption", "method": {"name": "r²SCAN by independent particles, moved to HSE06's gap, without excitons, local fields, phonons or spin–orbit coupling", "program": "dft", "known_error": "In our tests on 54 crystals with direct gaps over 1.2 eV, it missed the refractive index measured below the gap by 3% on average, while Abbe numbers were about a quarter too high, and absorption near the edge was often only half the measured."}, "notes": ["If p, d or f levels of Xe form a band edge, spin–orbit coupling mixes them, which can brighten a weak or forbidden transition, though not one that parity forbids.", "The onsets rest on HSE06's gap, which is too narrow in such halides, and leave out excitons, which lower a real edge and so take back part of that error. In our tests on five, that gap lay from 1.5 eV under the measured edge of absorption to 0.3 above it.", "Coordinates of k are in the reciprocal axes of the conventional cell.", "The remaining notes are on the crystal's structure and ground state.", "The gap of a halide in r²SCAN is typically 25 to 35% too narrow, by our tests.", "With spin–orbit coupling a gap in r²SCAN is usually too narrow, so it needn't be nearer the real one than the gap without."], "caution": "Some of these results are doubtful; see the notes after them.", "structure": {"cell": {"a": 8.523}, "sites": [["Cs", "4a", 0.1008, 0.1008, 0.1008], ["Xe", "4a", 0.4024, 0.4024, 0.4024], ["F", "4a", 0.5432, 0.5432, 0.5432], ["F", "12b", 0.0868, 0.8208, 0.8464], ["F", "12b", 0.1082, 0.6986, 0.113]], "relaxed_in": "r²SCAN", "starting_structure": "a calculated one from the Materials Project"}, "values": {"refractive_index_at_long_wavelengths": 1.73, "electronic_permittivity": 2.98, "refractive_index_at_589_nm": 1.77, "abbe_number": 21, "onset_of_direct_absorption_at_1_per_μm_eV": 4.9, "onset_above_band_gap_eV": 0.03, "onset_of_direct_absorption_at_10_per_μm_eV": 4.9, "direct_absorption_at_589_nm_per_μm": 0, "efficiency_of_an_ideal_solar_cell_0.5_μm_thick_by_direct_absorption_percent": 0.0}, "ground_state": {"method": "r²SCAN", "program": "dft", "energy_above_hull_meV_per_atom": 0, "magnetic_order": "none"}, "notes_on_the_results": {"notes": ["Every transition is moved up by 0.86 eV, which makes the least direct gap 4.90 eV, as in HSE06. The band gap in HSE06 is 4.88 eV, and without phonons nothing is absorbed between the two.", "The transition across r²SCAN's least direct gap, at a point near k = (0.3, 0.3, 0.2), is weak: its Kane energy 2|p|²/m is 0.62 eV, as a mean over polarisations. Several states lie at each end, and the Kane energy is summed over those at one end. The first transition at that point whose mean Kane energy is 1 eV or more lies 0.14 eV higher. But absorption is strong just above that gap, so the transition across the least direct gap doesn't describe the edge.", "Up to 12 eV, the mean ε₂, smoothed, has 6 peaks, of which the lowest in energy and the most prominent are 8.0 at 5.1 eV, 5.6 at 5.7 eV, 2.3 at 6.6 eV and 7.2 at 8.5 eV.", "Spin–orbit coupling, which is left out, narrows the least direct gap by 0.57 eV, and may move the onsets by as much.", "The remaining notes are on the crystal's structure and ground state.", "The ground state's band edges weren't searched for again with spin–orbit coupling, so its gap with that may be too wide."]}, "run_times": {"this_property": ["HSE06 single point with band energies (36 atoms, 3×3×3 k-mesh, bands at 5 k-points): 2.6 min on 16 vCPUs (AMD EPYC).", "r²SCAN single point with independent-particle optics, 2 runs (36 atoms, 32 k-points): 61 s (1 k-point for the optics, 68 empty bands) and 26 min (124 empty bands) on 4 vCPUs (AMD EPYC).", "Together these used 2.5 vCPU-hours."]}}